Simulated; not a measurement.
{"series": "H₂S splitting across the bonds of amorphous InGaZnO₄", "what_changes": "the bond", "about": "These values are gathered from the members' own records, and the series may have further members that aren't given here. A pair of members is compared in the methods that have both. The methods disagree on it if two put it in opposite orders, each by more than any stated margin, and it's otherwise too close to tell if one is within that margin. Signs are counted likewise. A percentage is null where the mean size is within the margin. Agreement between methods doesn't show that they're right.", "quantities": [{"quantity": "the lowest energy of reaction, in eV", "methods_and_checks": ["Plane-wave PAW DFT in VASP 6.6.1, at Γ, in periodic amorphous cells with no surface, which a learned potential quenched or annealed and DFT relaxed. The learned potential PET-MAD searched the bonds, and r²SCAN+rVV10 repeated a few. The other methods are single points at its structures. A molecule H–Y splits across a bond M–X, to give M–Y and X–H. It reacts, with no second one to help it, and energies have no zero-point term. A top is a path's highest saddle, and its barrier counts from the lowest minimum found before it, inside the film. A lowest value is among the few bonds that DFT repeated, and a typical one is a mean over about three near the potential's median. Energies over the free gas include the strain of making room in a cell of fixed volume, which a surface would spare, and which can outweigh the bonds' own energies in a dense film or for a large molecule. At a metal, Y usually ends among several cations, of which M is only one and needn't be the nearest, so a film's different bonds can give much the same products. In a silicate X may have no second Si, so that the reaction there cuts no bridge between two Si. These reactions missed our thin check against measurements: the lowest energies of reaction were about 1.1 eV (530%) too low, the measured ones lay between our lowest and typical ones, and one of three orders was wrong. In small molecules all four functionals put such tops about 0.2 eV (15%) under CCSD(T)'s, so their agreement doesn't bound the error. A typical value is also unsure by about 0.2 eV (11 to 27%), from the choice of bonds. In films with a metal, a harder search moved values by up to 0.4 eV (about half their size), and a large molecule's typical ones by far more."], "members": [{"member": "In–O", "note": "M and X stay bonded.", "r²SCAN+rVV10": -0.43, "r²SCAN": 0.03, "rev-vdW-DF2": -0.05, "PBE0-D3(BJ)": -0.6}, {"member": "Zn–O", "note": "M and X stay bonded.", "r²SCAN+rVV10": -0.32, "r²SCAN": 0.16, "rev-vdW-DF2": -0.04, "PBE0-D3(BJ)": -0.42}], "agreement": {"margin": 0.1, "all methods": {"on_each_member's_sign": {"agree": 0, "disagree": 1, "too_close_to_tell": 1}, "on_each_pair's_order": {"agree": 0, "disagree": 0, "too_close_to_tell": 1}}, "r²SCAN against r²SCAN+rVV10": {"on_each_member's_sign": {"agree": 0, "disagree": 1, "too_close_to_tell": 1}, "on_each_pair's_order": {"agree": 1, "disagree": 0}, "mean_difference": 0.47, "mean_absolute_difference_as_percent_of_the_mean_size": 125.3, "mean_absolute_difference_in_changes_between_members_as_percent_of_their_mean_size": 18.2}, "rev-vdW-DF2 against r²SCAN+rVV10": {"on_each_member's_sign": {"agree": 0, "disagree": 0, "too_close_to_tell": 2}, "on_each_pair's_order": {"agree": 0, "disagree": 0, "too_close_to_tell": 1}, "mean_difference": 0.33, "mean_absolute_difference_as_percent_of_the_mean_size": 88.0, "mean_absolute_difference_in_changes_between_members_as_percent_of_their_mean_size": 90.9}, "PBE0-D3(BJ) against r²SCAN+rVV10": {"on_each_member's_sign": {"agree": 2, "disagree": 0}, "on_each_pair's_order": {"agree": 1, "disagree": 0}, "mean_difference": -0.135, "mean_absolute_difference_as_percent_of_the_mean_size": 36.0, "mean_absolute_difference_in_changes_between_members_as_percent_of_their_mean_size": 63.6}}}, {"quantity": "a typical energy of reaction, in eV", "methods_and_checks": ["Plane-wave PAW DFT in VASP 6.6.1, at Γ, in periodic amorphous cells with no surface, which a learned potential quenched or annealed and DFT relaxed. The learned potential PET-MAD searched the bonds, and r²SCAN+rVV10 repeated a few. The other methods are single points at its structures. A molecule H–Y splits across a bond M–X, to give M–Y and X–H. It reacts, with no second one to help it, and energies have no zero-point term. A top is a path's highest saddle, and its barrier counts from the lowest minimum found before it, inside the film. A lowest value is among the few bonds that DFT repeated, and a typical one is a mean over about three near the potential's median. Energies over the free gas include the strain of making room in a cell of fixed volume, which a surface would spare, and which can outweigh the bonds' own energies in a dense film or for a large molecule. At a metal, Y usually ends among several cations, of which M is only one and needn't be the nearest, so a film's different bonds can give much the same products. In a silicate X may have no second Si, so that the reaction there cuts no bridge between two Si. These reactions missed our thin check against measurements: the lowest energies of reaction were about 1.1 eV (530%) too low, the measured ones lay between our lowest and typical ones, and one of three orders was wrong. In small molecules all four functionals put such tops about 0.2 eV (15%) under CCSD(T)'s, so their agreement doesn't bound the error. A typical value is also unsure by about 0.2 eV (11 to 27%), from the choice of bonds. In films with a metal, a harder search moved values by up to 0.4 eV (about half their size), and a large molecule's typical ones by far more."], "members": [{"member": "In–O", "note": "It's over 3 bonds. The potential found a path of this reaction's own at only 6 of 24 random bonds. M and X stay bonded at 2 of them.", "r²SCAN+rVV10": 2.07, "r²SCAN": 2.54, "rev-vdW-DF2": 2.37, "PBE0-D3(BJ)": 1.88}, {"member": "Zn–O", "note": "It's over 3 bonds. The potential found a path of this reaction's own at only 5 of 24 random bonds. A doubt at one of them: With the gas taken from the path's start, the film relaxes to a form 0.11 eV over its first, so energies over the bare film may be too high by as much.", "r²SCAN+rVV10": 1.45, "r²SCAN": 1.93, "rev-vdW-DF2": 1.83, "PBE0-D3(BJ)": 1.42}], "agreement": {"margin": 0.1, "all methods": {"on_each_member's_sign": {"agree": 2, "disagree": 0}, "on_each_pair's_order": {"agree": 1, "disagree": 0}}, "r²SCAN against r²SCAN+rVV10": {"on_each_member's_sign": {"agree": 2, "disagree": 0}, "on_each_pair's_order": {"agree": 1, "disagree": 0}, "mean_difference": 0.475, "mean_absolute_difference_as_percent_of_the_mean_size": 27.0, "mean_absolute_difference_in_changes_between_members_as_percent_of_their_mean_size": 1.6}, "rev-vdW-DF2 against r²SCAN+rVV10": {"on_each_member's_sign": {"agree": 2, "disagree": 0}, "on_each_pair's_order": {"agree": 1, "disagree": 0}, "mean_difference": 0.34, "mean_absolute_difference_as_percent_of_the_mean_size": 19.3, "mean_absolute_difference_in_changes_between_members_as_percent_of_their_mean_size": 12.9}, "PBE0-D3(BJ) against r²SCAN+rVV10": {"on_each_member's_sign": {"agree": 2, "disagree": 0}, "on_each_pair's_order": {"agree": 1, "disagree": 0}, "mean_difference": -0.11, "mean_absolute_difference_as_percent_of_the_mean_size": 6.2, "mean_absolute_difference_in_changes_between_members_as_percent_of_their_mean_size": 25.8}}}]}